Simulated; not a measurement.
{"formula": "Rb3Cr2NpSe6", "space_group": "C2/m", "property": "band gap", "method": {"name": "HSE06, without phonons or spin–orbit coupling", "program": "dft", "known_error": "We have no test on such magnets, and in our tests on four magnetic dioxides of actinides HSE06 missed the measured gap by 0.3 eV on average."}, "notes": ["The least direct gap is taken within one spin.", "HSE06 can open a false gap in a magnetic chalcogenide, pnictide or intermetallic compound of V, Cr, Fe, Co or Ni that is really a metal, or make a real gap far too wide: in one of our tests three times the measured one.", "Spin–orbit coupling, which is left out, splits a partly filled f shell, and may change this gap markedly.", "Coordinates of k are in the reciprocal axes of the conventional cell.", "The remaining notes are on the crystal's structure and ground state.", "A partly filled 5f shell has several states in r²SCAN, and a calculation can end in one that is up to 0.1 eV per atom above the lowest, with another gap and another ranking of the magnetic orders.", "The ground state's moments on neptunium are the spins alone, without the orbital moments that spin–orbit coupling brings. The real moments on neptunium, and their order, may be quite different, or they may vanish.", "r²SCAN puts the filled 5f levels of neptunium too high and the empty ones too low, so the real gap may be much wider than r²SCAN's.", "r²SCAN+rVV10 can choose the wrong magnetic order, or give one to a crystal that really has none."], "caution": "The crystal's structure or ground state is in some doubt; see the notes after the results.", "structure": {"cell": {"a": 6.866, "b": 11.885, "c": 8.203, "beta": 106.35}, "sites": [["Rb", "2a", 0, 0, 0], ["Rb", "4g", 0, 0.3425, 0], ["Cr", "4h", 0, 0.167, 0.5], ["Np", "2d", 0, 0.5, 0.5], ["Se", "4i", 0.1981, 0, 0.6824], ["Se", "8j", 0.2438, 0.3184, 0.6858]], "relaxed_in": "r²SCAN+rVV10", "starting_structure": "a calculated one from the Alexandria database"}, "values": {"band_gap_eV": 1.31, "gap_type": "indirect", "valence_top_at": "Γ", "conduction_bottom_at": "zone-boundary point k = (0, 1, 0)", "least_direct_gap_eV": 1.41, "least_direct_gap_at": "zone-boundary point k = (0, 1, 0)", "band_gap_with_spin_orbit_eV": null}, "ground_state": {"method": "r²SCAN+rVV10", "program": "dft", "energy_above_hull_meV_per_atom": 44, "band_gap_eV": 0.51, "band_gap_with_spin_orbit_eV": 0.39, "magnetic_order": "ferromagnetic", "kind_of_order_is_decided_in_this_method": false}, "notes_on_the_results": {"notes": ["Both edges belong to the majority spin.", "HSE06 with spin–orbit coupling isn't set up here for magnets. The change that the coupling makes in r²SCAN+rVV10 would leave a gap of 1.19 eV, but what it does to this partly filled shell there needn't hold in HSE06.", "The remaining notes are on the crystal's structure and ground state.", "The magnetic order is undecided, since the lowest states are too close to rank with confidence.", "The gap depends on the order: in r²SCAN+rVV10 and on the same k-points, another state, with opposed spins and no net moment, has a gap that is 0.12 eV wider."]}, "run_times": {"this_property": ["HSE06 single point with band energies, 2 runs (12 atoms, 3×3×3 k-mesh, bands at 9 k-points, spin-polarised): 6.2 to 8.0 min each on 16 vCPUs (Intel Xeon).", "PBEsol+U single point, 2 runs (12 atoms, 12 k-points, spin-polarised): 22 to 52 s each on 4 vCPUs (Intel Xeon).", "PBEsol+U search for the lowest filling of the orbitals (12 atoms, 12 k-points, spin-polarised, light settings): 87 s on 4 vCPUs (Intel Xeon).", "Together these used 4.0 vCPU-hours."]}}